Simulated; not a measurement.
{"formula": "LaTiPO", "space_group": "P4/nmm", "property": "plasma frequency and Fermi velocity", "method": {"name": "r²SCAN", "program": "The DFT code and BoltzTraP2 26.3.1", "known_error": "In our tests on 28 metals, its plasma frequencies missed the measured ones by 13% in the median and were mostly too high, most of all in the magnets Fe and FeSn, at 1.7 and 2.6 times the measured."}, "notes": ["BoltzTraP2 interpolated the bands from 324 irreducible k-points. The sums over the Fermi surface are at 300 K, without spin–orbit coupling. The plasma frequency is Drude's, unscreened. All electrons are taken to have one mean free path λ, which isn't calculated. Correlations that make electrons heavier are left out."], "structure": {"origin_choice": 2, "cell": {"a": 4.1, "c": 8.984}, "sites": [["La", "2c", 0.25, 0.25, 0.3661], ["Ti", "2a", 0.75, 0.25, 0], ["P", "2c", 0.25, 0.25, 0.8458], ["O", "2b", 0.75, 0.25, 0.5]], "relaxed_in": "r²SCAN", "starting_structure": "a calculated one from the Open Quantum Materials Database"}, "values": {"plasma_frequency_eV": 2.9, "rms_fermi_velocity_1e5_m_per_s": 3.59, "resistivity_times_mean_free_path_1e-16_ohm_m2": 21.4, "lowest_plasma_frequency_eV": 0.48, "highest_plasma_frequency_eV": 3.54, "resistivity_times_mean_free_path_along_best_axis_1e-16_ohm_m2": 14.4, "resistivity_times_mean_free_path_along_worst_axis_1e-16_ohm_m2": 687}, "ground_state": {"method": "r²SCAN", "program": "dft", "energy_above_hull_meV_per_atom": 53, "magnetic_order": "none"}, "notes_on_the_results": {"notes": ["The plasma frequency is 3.54 eV in the ab plane and 0.48 along c, with a root mean square of 2.90. On their own k-mesh, these sums have 0.47 states per eV and atom at the Fermi level.", "The resistivity times λ is 14.4 × 10⁻¹⁶ Ω m² in the ab plane and 687 along c, with a harmonic mean of 21.4."]}, "run_times": {"this_property": ["r²SCAN single point with band energies, 2 runs (8 atoms, 294 k-points): 14 s (bands at 60 k-points) and 14 s (bands at 135 k-points) on 4 vCPUs (AMD EPYC).", "r²SCAN single point with band energies, 3 runs (8 atoms, 294 k-points): from 7 s (bands at 324 k-points) to 12 s (bands at 320 k-points) on 16 vCPUs (AMD EPYC), summing to 28 s.", "BoltzTraP2, band interpolation and Boltzmann transport, 3 runs (8 atoms, 4 bands): from 2 s (60 irreducible k-points) to 3 s (324 irreducible k-points) on 4 vCPUs (AMD EPYC), summing to 7 s.", "Together these used 9.8 vCPU-minutes."]}}